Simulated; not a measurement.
{"formula": "NbPt", "space_group": "Pmma", "property": "electron–phonon coupling and superconductivity", "method": {"name": "An attempt at harmonic phonons and their coupling to the electrons by linear response in r²SCAN, without spin–orbit coupling, and then at the isotropic Eliashberg equations, with an assumed μ* of 0.13, the conventional value (arXiv:cond-mat/9604124), which we take at the phonons' root mean square energy", "program": "dft", "known_error": "In our tests on 39 superconductors it gave 0.3 to 5.5 times the measured transition temperature, and typically 1.3 times, on 20 its λ was typically 1.5 times the value inferred from experiment, and a few metals that hardly superconduct, or don't, got transitions of up to 12 K."}, "notes": ["With an eighth of the points on the mesh for the Fermi surface, λ comes out within 1%, and the transition within 0.1 K. The full mesh's density of states is within 3% of the converged one. The phonons' own mesh wasn't refined. At q = (0.5, 0, 0), q = (0.5, 0, 0.5), q = (0.5, 0.5, 0) and q = (0.5, 0.5, 0.5) in the reciprocal axes of the cell that is given, where a distortion would double the primitive cell, the phonons are merely interpolated, so an instability there could be missed.", "Spin–orbit coupling is left out, which may matter with Pt.", "The remaining notes are on the crystal's structure and ground state.", "A real form can lie above another if it is made at high pressure or temperature. DFT can also misrank two forms, as r²SCAN puts rutile above anatase, and hcp Co above bcc."], "caution": "Some of these results are doubtful; see the notes after them.", "values": {"electron_phonon_coupling_lambda": null, "superconducting_temperature_K": null}, "structure": {"cell": {"a": 4.655, "b": 2.785, "c": 5.028}, "sites": [["Nb", "2e", 0.25, 0, 0.1795], ["Pt", "2f", 0.25, 0.5, 0.6728]], "relaxed_in": "r²SCAN", "starting_structure": "a calculated one from the Materials Project"}, "ground_state": {"method": "r²SCAN", "program": "dft", "energy_above_hull_meV_per_atom": 18, "magnetic_order": "antiferromagnetic"}, "notes_on_the_results": {"notes": ["No value is given. The ground state has moments, which a run in PBEsol didn't keep, and this calculation is of the crystal without them.", "The run's numbers follow all the same. They may be far off.", "The DFT code relaxed the crystal again in r²SCAN, where its volume is 0.4% smaller. Linear response gave its harmonic phonons and their coupling to the electrons, on a mesh that stands for a supercell 11 Å wide. The electrons' smearing of 0.4 eV, with which the phonons were calculated, can hide a weak charge-density wave. For the sums over the Fermi surface, the phonons and their coupling were interpolated onto a much denser mesh.", "Coupling: λ = 0.51, with 0.72 states per eV per atom at r²SCAN's Fermi level. The phonons that couple have a logarithmic mean of 17.2 meV and a root mean square of 19.1 meV, so λ⟨ω²⟩ = 187 meV². That product goes inversely as the mass of the atoms that move, so it weighs light atoms most, and compares the strength of scattering only between crystals of like masses. The highest phonon is 32.3 meV.", "Phonons under 17.9 meV give half of λ. By wavevector, the 41% of the zone that couples most strongly gives half. The three lowest of the 12 branches give 26%. By the atoms that move, Nb gives 0.28 and Pt gives 0.23.", "Transition: the isotropic Eliashberg equations give 1.5 K with an assumed repulsion of μ* = 0.13 at the phonons' root mean square energy, 2.5 K with 0.10 and 0.80 K with 0.16. McMillan's formula gives 1.7 K, and Allen and Dynes's 1.7 K.", "The anisotropic equations, which let the gap vary over the Fermi surface as it can in a clean crystal, and follow the density of states away from the Fermi level, give 1.9 K. At a quarter of that temperature, the middle 90% of the states at the Fermi level have gaps of 0.14 to 0.39 meV, a spread of 92% of their mean.", "The coupling makes the electrons 1 + λ = 1.51 times as heavy, and with that their heat capacity over the temperature is γ = 5.12 mJ/(mol K²) per formula unit. The bands alone give a plasma energy of E = 5.8 eV and a Fermi speed of v = 0.54 × 10⁶ m/s, in the mean over directions. Without defects, the London penetration depth is then ħc√(1 + λ)/E = 42 nm. Mitrović's fit gives a superconducting gap of Δ = 0.232 meV for the isotropic transition, and so a coherence length of ħv/(πΔ(1 + λ)) = 322 nm.", "The remaining notes are on the crystal's structure and ground state.", "The crystal lies 18 meV per atom above another structure of this formula, one built by analogy with a form of VPt, in space group P4/mmm.", "DFT often gives a metal weak moments that the real one lacks, so this one's may not be real."]}, "run_times": {"this_property": ["r²SCAN single point (4 atoms, 144 k-points): 4 s on 4 vCPUs (AMD EPYC).", "r²SCAN relaxation (4 atoms, 600 k-points, 5 steps): 10 s on 4 vCPUs (AMD EPYC).", "r²SCAN relaxation (4 atoms, 3,024 k-points, 5 steps): 14 s on 16 vCPUs (AMD EPYC).", "r²SCAN DFPT electron–phonon coupling with its ground state, Boltzmann resistivity and Eliashberg equations (4 atoms, 648 k-points, 24-point q-mesh, 12,288-point fine k- and q-mesh): 6.6 min on 60 vCPUs (Intel Xeon).", "Together these used 6.7 vCPU-hours."]}}